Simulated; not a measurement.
{"formula": "GaF3", "space_group": "R-3c", "property": "point defect", "of": {"defect": "Ce on Ga's site"}, "method": {"name": "HSE06 supercell at one k-point, with the atoms held where r²SCAN left them after a search in PBEsol, and corrected for its size", "program": "VASP 6.6.1, with our DFT code for the band gap and the permittivities, and pydefect 0.10.1 for the correction", "known_error": "Levels of a 4f shell weren't checked against measurement, but in r²SCAN Eu's lay 1.1 and 2.9 eV nearer the valence band, in two crystals, than an empirical model of spectra puts them."}, "notes": ["Charges from +1 to −1 were calculated, in a supercell of 64 atoms whose images lie 9.9 Å apart. There, at one mean-value k-point, away from Γ, VASP relaxed nine defect structures with PBEsol, and then, with r²SCAN, the best at each charge that the defect held. A relaxation stops, often at its first step in the second functional, once it is predicted to gain under 4 meV more in the first or 8 meV in the second, and that gain is counted. One that runs out of steps may have up to 50 meV left. The size correction (after Kumagai and Oba) uses a static permittivity of 5.8 to 6.6 by axis.", "Only the nearest neighbours are listed, so longer bonds may be left out.", "The remaining notes are on the crystal's structure and ground state.", "The gap of a halide in r²SCAN is typically 25 to 35% too narrow, by our tests."], "caution": "Some of these results are doubtful; see the notes after them.", "values": {"host_band_gap_eV": 7.75, "stable_charges": [1, 0], "transition_levels": [{"charges": "+1/0", "above_valence_band_eV": 4.45, "below_conduction_band_eV": 3.29}]}, "structure": {"cell": {"a": 4.936, "c": 13.1}, "sites": [["Ga", "6b", 0, 0, 0], ["F", "18e", 0.3805, 0, 0.25]], "relaxed_in": "r²SCAN", "starting_structure": "a measured one from the Crystallography Open Database"}, "ground_state": {"method": "r²SCAN", "program": "our DFT code", "energy_above_hull_meV_per_atom": 0, "magnetic_order": "none"}, "notes_on_the_results": {"notes": ["VASP then ran HSE06 on three of the defect's structures and on the perfect cell, with the atoms held. Those are the states that were stable in r²SCAN or might become so, with any other spin that lay lowest in PBEsol but that neither of the two could hold, and the hybrid hasn't tested any other charge. The valence-band top is the perfect cell's highest level, moved by r²SCAN's step from its k-point to the true top, and the gap of 7.7 eV is HSE06's by our DFT code.", "As the Fermi level rises through the gap, the defect's charge goes from +1 to 0. (+1/0) lies 4.45 eV above the valence-band top and 3.29 eV below the conduction-band bottom. No negative state was found to be stable in the gap.", "Counting from the valence-band top, the study from r²SCAN's energies, in the same gap, has (+1/0) at 4.84 eV.", "At a charge of +1, it has 6 F at 2.16 Å, where Ga had 6 F at 1.89 Å. At a charge of 0, with one unpaired electron and 98% of the atoms' spin on one Ce, it has 6 F at 2.25 Å, where Ga had 6 F at 1.89 Å.", "In HSE06 some of the charge is in a band at a charge of −1, so that state is left out.", "Where Ce has a partly filled d or f shell, its levels are less sure, since its structures and spins come from semilocal functionals, and a hybrid too can misplace such a shell. Spin–orbit coupling is left out, though it is strong in the f shell of Ce. At a charge of −1 the extra electrons spread widely from each of the search's usual starting structures that settled in PBEsol, whose conduction band lies too low. So three distorted starting structures were relaxed again at a k-point where that band lies 0.72 eV higher. None gave a settled structure with those electrons localised in the gap. A DX centre isn't ruled out.", "HSE06 often makes so wide a gap too narrow, by a few tenths of an eV or, in the widest, by over 2 eV, so levels may lie further from one edge or both than is given, and one just inside the true gap may be missed."]}, "run_times": {"this_property": ["Our DFT code, r²SCAN single point (8 atoms, 100 k-points): 3 s on 4 vCPUs (AMD EPYC 9R45).", "Our DFT code, HSE06 single point with band energies (8 atoms, 4×4×4 k-mesh, bands at 2 k-points): 14 s on 16 vCPUs (Intel Xeon).", "Our DFT code, r²SCAN single point with band energies (8 atoms, 6×6×6 k-mesh, bands at 4 k-points): 5 s on 4 vCPUs (Intel Xeon).", "Our DFT code, r²SCAN DFPT Γ-point phonons, permittivity and Born charges with their ground state (8 atoms, 100 k-points, further k-points of its own for the field's response): 25 s on 4 vCPUs (AMD EPYC).", "pydefect, finite-size charge corrections, 12 runs: 1 to 2 s each on 4 vCPUs, summing to 23 s.", "Its runs, timed or not, include those on the perfect crystal, and the semilocal search for the defect's structures."]}}